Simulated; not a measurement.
{"formula": "BaCaPtAl", "space_group": "R3m", "property": "relaxed structure and formation energy", "method": {"name": "r²SCAN+rVV10", "program": "our DFT code", "known_error": "On layered crystals in our tests, it missed measured formation enthalpies by 0.08 eV per atom and volumes by 1.9% on average. Its competing phases and elements may have used any of our builds. Put on one zero, their energies agreed within 0.13 meV per atom in nine of ten, but about one magnetic run in fifty ended in another state."}, "notes": ["A learned potential took the relaxation's first steps, and DFT finished it. No distortion of lower symmetry was looked for, except any that an order of spins or orbitals brings, so the crystal may be unstable against one.", "The values with spin–orbit coupling rest on a further run, with no atom moved and the spins started along c. All the others leave it out. In our tests on six compounds, our DFT code and VASP differed by 0.01 eV per atom on average in the coupling's effect on the formation energy.", "The hull is built from a list of measured and predicted phases of these elements, in the same method. Most of those were relaxed by a learned potential and then loosely by DFT, which in a few left the potential's cell as it was.", "In our tests the cohesive energies of 22 transition metals missed by 0.4 eV per atom on average, and a compound carries its elements' errors in proportion.", "The states at the Fermi level are averaged over about 0.1 eV.", "The formation energy is relative to bcc Ba, fcc Ca, fcc Pt and fcc Al.", "Our list of phases has no other structure of this formula, so none was compared."], "caution": "Some of these results are doubtful; see the notes after them.", "structure": {"cell": {"a": 4.311, "c": 24.365}, "sites": [["Ba", "3a", 0, 0, 0], ["Ca", "3a", 0, 0, 0.1772], ["Pt", "3a", 0, 0, 0.4339], ["Al", "3a", 0, 0, 0.7647]], "relaxed_in": "r²SCAN+rVV10", "before_relaxation": {"source": "a calculated one from the Alexandria database", "space_group": "R3m", "cell": {"a": 4.401, "c": 24.091}, "sites": [["Ba", "3a", 0, 0, 0], ["Ca", "3a", 0, 0, 0.1734], ["Pt", "3a", 0, 0, 0.4308], ["Al", "3a", 0, 0, 0.7634]]}}, "values": {"formation_energy_eV_per_atom": -0.648, "energy_above_hull_meV_per_atom": 106, "cohesive_energy_eV_per_atom": 4.22, "band_gap_eV": 0.0, "states_at_fermi_level_per_eV_per_atom": 0.75, "unenhanced_sommerfeld_coefficient_mJ_per_K2_per_mol_of_atoms": 1.77, "density_g_per_cm3": 5.07, "volume_Å3_per_atom": 32.69, "magnetic_order": "ferromagnetic", "kind_of_order_is_decided_in_this_method": false, "net_moment_μB_per_formula_unit": 0.73, "formation_energy_with_spin_orbit_eV_per_atom": -0.637, "band_gap_with_spin_orbit_eV": 0.0, "states_at_fermi_level_with_spin_orbit_per_eV_per_atom": 0.75, "dimensions_of_bonding": 2, "is_polar": true, "nearest_neighbours_Å": {"Pt–Al": 2.49, "Ca–Pt": 3.11, "Ba–Al": 3.45}, "neighbours": {"Ba": "3 Al at 3.45 Å, 3 Pt at 3.49 Å, 6 Ba at 4.31 Å and 1 Ca at 4.32 Å", "Ca": "3 Pt at 3.11 Å and 3 Al at 3.15 Å", "Pt": "3 Al at 2.49 Å, 3 Ca at 3.11 Å and 3 Ba at 3.49 Å", "Al": "3 Pt at 2.49 Å, 3 Ca at 3.15 Å and 3 Ba at 3.45 Å"}, "lowest_mixture_of_other_formulas": [{"formula": "CaPtAl", "space_group": "Pnma", "share_of_atoms": 0.75, "formation_energy_eV_per_atom": -1.005, "structure_is_from": "the Materials Project"}, {"formula": "Ba", "share_of_atoms": 0.25}], "energy_above_that_mixture_meV_per_atom": 106}, "notes_on_the_results": {"notes": ["The strongest bonds, judged by their lengths, form layers, and the shortest contact between those is Ba–Ca at 4.55 Å.", "The magnetic order is undecided, since no order with opposed spins was tried. DFT often gives a metal weak moments that the real one lacks, so this one's may not be real."]}, "run_times": {"relaxation_and_ground_state": ["The learned potential PET-MAD, first guess at the structure, which DFT may not use (4 atoms): 16 s on 4 vCPUs (AMD EPYC).", "Our DFT code, r²SCAN+rVV10 single point, 4 runs (4 atoms): from 13 s to 25 s (both of those: 256 k-points, spin-polarised, light settings) on 4 vCPUs (Intel Xeon), summing to 76 s.", "Our DFT code, r²SCAN+rVV10 relaxation, 3 runs (4 atoms): from 15 s (1,728 k-points, 4 steps) to 46 s (2,048 k-points, spin-polarised, 5 steps) on 16 vCPUs (AMD EPYC), summing to 82 s.", "Our DFT code, r²SCAN+rVV10 relaxation (4 atoms, 338 k-points, 7 steps): 41 s on 4 vCPUs (Intel Xeon).", "Our DFT code, r²SCAN+rVV10 single point with band energies (4 atoms, 2,048 k-points, bands at 180 k-points, spin-polarised): 29 s on 16 vCPUs (AMD EPYC).", "Our DFT code, r²SCAN+rVV10 single point with density of states (4 atoms, 1,323 k-points, spin-polarised): 44 s on 16 vCPUs (Intel Xeon).", "Our DFT code, r²SCAN+rVV10+SOC single point with density of states (4 atoms, 1,323 k-points): 1.8 min on 16 vCPUs (Intel Xeon).", "Together these used 78 vCPU-minutes."]}}